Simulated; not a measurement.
{"formula": "HfZr2Ni4Sb4", "space_group": "I-42m", "property": "lattice thermal conductivity", "of": {"temperature_K": 300}, "method": {"name": "the phonons' Boltzmann equation with three-phonon, four-phonon and isotope scattering, and wave-like tunnelling between branches, on forces from r²SCAN", "program": "The DFT code, phono3py 4.13 and FourPhonon 1.3, with our own scripts for the force constants", "known_error": "In our test of r²SCAN near 300 K on 44 crystals that are bonded in three dimensions, it lay typically 13% above single crystals' measured values and 50% above polycrystals', and one in ten was off by a factor of 2."}, "notes": ["Hf and Zr are ordered here on sites with like surroundings, over which a real sample may mix them at random. The conductivity is the ordered model's. Scattering by disorder is left out, so the disordered alloy's may be several times lower, above all where it mixes unlike masses.", "The conductivity is a mean over directions, for the perfect lattice as it is at 0 K, whether or not that survives to this temperature.", "The force constants were fitted to the forces in 126 randomly displaced supercells, with Born charges found by perturbation theory with r²SCAN.", "The strongest bonds set the cubic forces' share, which says little of a loosely held atom.", "The carriers' medians are weighted by the heat that each mode carries, and that of the free path needn't be the product of the other two. These medians follow whichever modes still carry the heat, so more scattering can raise them.", "Branches are counted from the lowest at each wavevector.", "The phonons' mesh has 810 wavevectors, and a listed mode's share of the heat is that of all its equivalent wavevectors together. The modes nearest Γ also stand for the longer waves that the mesh misses, so their shares, and those of the lowest frequencies, depend on the mesh.", "Tunnelling between branches is in the conductivity, and is left out of the shares of the heat and of the medians.", "An element's sites are numbered in the order in which the structure lists them.", "Wavevectors q are in the reciprocal axes of the conventional cell.", "The values leave out spin–orbit coupling."], "caution": "The crystal's structure or ground state is in some doubt; see the notes after the results.", "values": {"conductivity_W_per_m_K": 7.8, "conductivity_by_axis_W_per_m_K": {"a": 7.8, "b": 7.8, "c": 8.0}, "isotopically_pure_conductivity_W_per_m_K": 8.0, "conductivity_in_100_nm_grains_W_per_m_K": 4.5, "conductivity_by_axis_within_one_100_nm_grain_W_per_m_K": {"a": 4.5, "b": 4.5, "c": 4.6}, "frequency_below_which_heat_is_carried_in_100_nm_grains_cm-1": {"50%": 69, "90%": 156}, "percent_of_heat_by_the_lowest_three_branches_in_100_nm_grains": 66, "lattice_thermal_diffusivity_mm2_per_s": 4.0, "isochoric_heat_capacity_MJ_per_m3_K": 1.95, "heat_carriers": {"median_free_path_nm": 74, "median_speed_km_per_s": 2.7, "median_lifetime_ps": 22, "percent_of_heat_capacity_that_carries_half_the_heat": 1.0}, "frequency_below_which_heat_is_carried_cm-1": {"50%": 54, "90%": 144}, "percent_of_heat_by_frequency_cm-1": {"0 to 20": 6, "20 to 40": 23, "40 to 60": 26, "60 to 80": 20, "80 to 100": 6, "100 to 120": 3, "120 to 140": 5, "140 to 160": 6, "160 to 180": 3, "over 180": 3}, "percent_of_heat_by_branch": {"1": 25, "2": 26, "3": 29, "4": 2, "5": 1, "6": 1, "7 to 33": 18}, "modes_that_carry_the_most_heat": [{"branch": 3, "at": "q = (1/9, 0, 1/5)", "equivalent_wavevectors": 8, "frequency_cm-1": 41, "speed_km_per_s": 4.8, "lifetime_ps": 49, "percent_of_heat": 4.3}, {"branch": 3, "at": "q = (1/9, 0, 0)", "equivalent_wavevectors": 4, "frequency_cm-1": 32, "speed_km_per_s": 5.1, "lifetime_ps": 67, "percent_of_heat": 4.0}, {"branch": 2, "at": "q = (1/9, 0, 1/5)", "equivalent_wavevectors": 8, "frequency_cm-1": 25, "speed_km_per_s": 2.9, "lifetime_ps": 90, "percent_of_heat": 2.9}, {"branch": 3, "at": "q = (1/9, 1/9, 1/5)", "equivalent_wavevectors": 8, "frequency_cm-1": 50, "speed_km_per_s": 4.7, "lifetime_ps": 36, "percent_of_heat": 2.7}, {"branch": 3, "at": "q = (0, 0, 1/5)", "equivalent_wavevectors": 2, "frequency_cm-1": 28, "speed_km_per_s": 5.0, "lifetime_ps": 100, "percent_of_heat": 2.5}, {"branch": 2, "at": "q = (1/9, 0, 0)", "equivalent_wavevectors": 4, "frequency_cm-1": 18, "speed_km_per_s": 2.8, "lifetime_ps": 120, "percent_of_heat": 2.3}, {"branch": 1, "at": "q = (1/9, 0, 1/5)", "equivalent_wavevectors": 8, "frequency_cm-1": 23, "speed_km_per_s": 2.8, "lifetime_ps": 73, "percent_of_heat": 2.2}, {"branch": 1, "at": "q = (1/9, 0, 0)", "equivalent_wavevectors": 4, "frequency_cm-1": 17, "speed_km_per_s": 2.7, "lifetime_ps": 110, "percent_of_heat": 1.9}], "heat_capacity_weighted_anharmonic_linewidth_percent_of_frequency": 0.65, "cubic_forces_at_classical_thermal_displacements_percent_of_harmonic": 13, "four_phonon_percent_of_heat_carrying_phonons_scattering": 3, "tunnelling_percent_of_conductivity": 2}, "structure": {"cell": {"a": 6.059, "c": 11.991}, "sites": [["Hf", "2a", 0, 0, 0], ["Zr", "4d", 0, 0.5, 0.25], ["Ni", "8i", 0.239, 0.239, 0.1283], ["Sb", "4c", 0, 0.5, 0], ["Sb", "4e", 0, 0, 0.2624]], "relaxed_in": "r²SCAN", "starting_structure": "a calculated one from the Open Quantum Materials Database"}, "ground_state": {"method": "r²SCAN", "program": "dft", "energy_above_hull_meV_per_atom": 1, "magnetic_order": "none"}, "notes_on_the_results": {"notes": ["The conductivity would be 3% higher without four-phonon scattering, and unchanged in the relaxation-time approximation.", "Our own correction for the longest sound waves, which phono3py's mesh samples poorly, gives 12% of the conductivity.", "The grains' walls are taken to scatter every phonon. The conductivity in grains includes 0.16 W/(m K) of tunnelling, which was calculated again with the walls' scattering added to the modes' widths. The values by axis within one grain include tunnelling.", "By the fitted force constants, the lowest optical mode at Γ is 98 cm⁻¹, moving the atoms mostly perpendicular to c, with 74% of its kinetic energy on Sb (68% on Sb1) and 18% on Hf; and the lowest mode of the waves that double the cell, at the zone-boundary point q = (0, 0, 1), is 66 cm⁻¹, moving the atoms mostly perpendicular to c, with 52% of its kinetic energy on Sb (35% on Sb2 and 17% on Sb1), 26% on Zr and 21% on Ni. A mode can be low because its atoms are heavy, so these shares needn't show which atom is held most loosely.", "A separate calculation of its harmonic spectrum, by frozen waves, found no imaginary mode at its own wavevectors.", "The remaining notes are on the crystal's structure and ground state.", "Without spin–orbit coupling, a narrow gap in r²SCAN of a compound of Sb, Te, Hg or Tl can be too wide as well as too narrow."]}, "run_times": {"this_property": ["Drawing of randomly displaced supercells: 2 s on 4 vCPUs (AMD EPYC).", "r²SCAN single point, 102 runs: from 12 s (44 atoms, 2×2×2 k-mesh) to 47 s (55 atoms, 16 k-points) on 16 vCPUs (AMD EPYC), summing to 38 min.", "r²SCAN single point, 28 runs (33 atoms): from 27 s (9 k-points) to 42 s (12 k-points) on 4 vCPUs (AMD EPYC), summing to 16 min.", "r²SCAN DFPT permittivity and Born charges with their ground state (11 atoms, 5×5×5 k-mesh, further k-points of its own for the field's response): 39 s on 16 vCPUs (AMD EPYC).", "phono3py and FourPhonon, phonon Boltzmann transport with three-phonon scattering and randomly sampled four-phonon processes, after a fit of force constants to given forces (11 atoms, 810 three-phonon q-points): 3.0 min on 16 vCPUs (AMD EPYC).", "Together these used 12 vCPU-hours."]}}